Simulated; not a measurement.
{"formula": "Mg2SeS", "space_group": "P3m1", "property": "second-order optical susceptibility", "method": {"name": "r²SCAN perturbation theory to third order, for the electrons at low frequency with the ions held", "program": "The DFT code for the response for the crystal's structure, with our own scripts for the figures over directions", "known_error": "In our tests on 17 crystals with gaps over 1.5 eV in r²SCAN, a main entry was typically 15% from the one measured with infrared light and at worst 3 times it, in NaNO₂, and small entries were far rougher."}, "notes": ["The response has local fields but no excitons, and keeps r²SCAN's own gap, which is about 3.5 eV on its k-mesh, though a mesh can miss the band edges.", "d is half of χ⁽²⁾, in Voigt's notation with x along a and z along c. Symmetry, and Kleinman's at low frequency, gives the entries that aren't listed, and all change sign in the inverted crystal.", "A powder's d is Kurtz and Perry's root mean square over orientations, which ignores phase matching. The largest d is a size, without its sign.", "Miller's ratio is the powder's d over the cube of the mean linear susceptibility.", "The remaining notes are on the crystal's structure and ground state.", "The gap in r²SCAN is typically 20 to 30% too narrow, by our tests."], "values": {"powder_d_pm_per_V": 0.98, "largest_d_with_pump_and_harmonic_polarised_alike_pm_per_V": 1.13, "light_polarised_for_that_d": "at θ = 57° from z and φ = 30° from x", "d_pm_per_V": {"d31": 1.03, "d33": -0.34, "d22": -0.01}, "refractive_indices_for_light_polarised": {"across c": 1.995, "along c": 2.017}, "miller_ratio_pm_per_V": 0.036}, "structure": {"cell": {"a": 4.123, "c": 6.64}, "sites": [["Mg", "1a", 0, 0, 0], ["Mg", "1b", "1/3", "2/3", 0.4769], ["Se", "1a", 0, 0, 0.6111], ["S", "1b", "1/3", "2/3", 0.1073]], "relaxed_in": "r²SCAN", "starting_structure": "a calculated one from the Open Quantum Materials Database"}, "ground_state": {"method": "r²SCAN", "program": "dft", "energy_above_hull_meV_per_atom": 21, "magnetic_order": "none"}, "notes_on_the_results": {"notes": ["The structure was relaxed with older ones."]}, "run_times": {"this_property": ["r²SCAN DFPT Raman tensors and χ⁽²⁾ with their ground state (4 atoms, 48 k-points, further k-points of its own for the field's response): 92 s on 16 vCPUs (Intel Xeon)."]}}